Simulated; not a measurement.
{"formula": "BiInO4", "space_group": "P2/c", "property": "band gap", "method": {"name": "HSE06, without phonons or spin–orbit coupling, but for the values that name the coupling", "program": "dft", "known_error": "In our tests on 31 oxides and halides of Zn, Cd, Ga, In, Ge, Sn or Sb, HSE06's gap was nearly always narrower than the measured one, by 0.55 eV on average."}, "notes": ["The change that spin–orbit coupling makes to the gap is from HSE06 made self-consistent with it.", "Coordinates of k are in the reciprocal axes of the conventional cell.", "The remaining notes are on the crystal's structure and ground state.", "The ground state's two gaps alone don't show whether spin–orbit coupling has inverted the bands."], "structure": {"cell": {"a": 4.947, "b": 5.876, "c": 5.395, "beta": 91.66}, "sites": [["Bi", "2e", 0, 0.1746, 0.25], ["In", "2f", 0.5, 0.6725, 0.25], ["O", "4g", 0.2277, 0.0991, 0.9301], ["O", "4g", 0.2663, 0.3965, 0.4183]], "relaxed_in": "r²SCAN", "starting_structure": "a calculated one from the Open Quantum Materials Database"}, "values": {"band_gap_eV": 1.11, "gap_type": "direct", "valence_top_at": "Γ", "conduction_bottom_at": "Γ", "least_direct_gap_eV": 1.11, "band_gap_with_spin_orbit_eV": 1.15, "least_direct_gap_with_spin_orbit_eV": 1.15}, "ground_state": {"method": "r²SCAN", "program": "dft", "energy_above_hull_meV_per_atom": 28, "band_gap_eV": 0.23, "band_gap_with_spin_orbit_eV": 0.26, "magnetic_order": "none"}, "notes_on_the_results": {"notes": ["The valence bands are as high at a point near k = (0.07, 0.5, 0.2), to within 0.01 eV."]}, "run_times": {"this_property": ["HSE06 single point with band energies, 2 runs (12 atoms, bands at 6 k-points): 22 s (72 k-points) and 29 s (112 k-points) on 16 vCPUs (AMD EPYC).", "HSE06+SOC single point with band energies (12 atoms, 72 k-points, bands at 1 k-point): 2.3 min on 16 vCPUs (AMD EPYC).", "Together these used 51 vCPU-minutes."]}}